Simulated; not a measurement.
{"material": "amorphous Sn₅₇In₄₃ oxide", "nominal_atomic_percent": {"In": 15.44, "O": 64.09, "Sn": 20.47}, "how_its_cells_were_made": "The learned potential PET-MAD-S 1.6 cooled 6 melts of about 103 atoms (starting temperature 3400 to 4000 K) at 75 to 250 K/ps, with its pressure corrected to DFT's, to 45% of their starting temperature, and then to 300 K in a few ps. VASP, in r²SCAN+rVV10 without spin, then relaxed each glass's atoms and volume at 0 K. Springs kept the hot anions from pairing. So fast a quench leaves more disorder than a real glass has, and the composition may really crystallise or unmix.", "cell": "Number 3 of 6. One cell's values scatter about the glass's.", "atoms_in_the_cell": {"In": 16, "O": 66, "Sn": 21}, "structure": {"method": "A learned potential's quench, last relaxed in r²SCAN+rVV10 by our DFT code.", "cubic_cell_side_angstrom": 11.047, "positions_angstrom": {"In": [[6.04, 2.41, 8.67], [10.02, 2.7, 7.43], [10.79, 9.08, 10.32], [1.4, 10.65, 2.29], [10.03, 4.33, 1.99], [3.7, 0.24, 10.56], [1.7, 5.31, 4.03], [5.27, 10.63, 7.65], [2.57, 2.79, 1.78], [0.69, 5.55, 7.02], [0.05, 8.72, 5.09], [6.66, 8.22, 5.9], [8.25, 10.66, 9.38], [0.1, 1.64, 10.64], [2.56, 8.28, 8.38], [9.29, 5.84, 4.91]], "O": [[0.59, 4.14, 5.29], [8.96, 0.83, 7.75], [6.93, 1.59, 1.97], [2.0, 9.08, 6.48], [10.9, 6.84, 5.68], [5.19, 6.9, 2.49], [10.46, 10.05, 6.49], [1.42, 9.88, 4.16], [8.68, 10.6, 2.07], [7.64, 8.14, 1.2], [3.09, 4.94, 9.37], [10.91, 0.88, 3.09], [1.63, 6.05, 0.81], [10.48, 4.73, 10.98], [0.18, 1.55, 6.15], [1.3, 1.32, 8.73], [5.05, 10.27, 0.74], [5.44, 1.57, 6.77], [3.19, 3.43, 7.03], [10.66, 5.91, 3.14], [9.48, 2.47, 0.98], [7.53, 3.09, 7.28], [5.32, 1.51, 4.23], [3.35, 4.57, 2.85], [4.43, 1.9, 1.37], [9.64, 4.69, 6.86], [5.34, 6.57, 5.44], [6.36, 0.43, 9.34], [2.16, 7.15, 3.05], [6.4, 3.99, 2.96], [1.68, 3.21, 10.79], [10.26, 8.53, 3.15], [2.52, 5.97, 5.95], [1.1, 9.07, 0.98], [8.3, 9.28, 4.93], [0.76, 4.02, 8.42], [2.43, 2.1, 4.04], [6.32, 7.22, 10.35], [3.82, 9.95, 8.95], [10.22, 7.33, 0.34], [4.76, 4.85, 0.48], [2.92, 0.45, 6.29], [9.65, 2.56, 9.42], [7.2, 9.81, 7.28], [1.03, 6.8, 8.82], [6.81, 3.16, 10.48], [8.06, 1.18, 4.82], [5.69, 4.85, 8.18], [4.11, 1.98, 9.46], [7.49, 4.63, 5.19], [0.85, 3.55, 2.58], [8.33, 5.45, 9.3], [4.21, 7.0, 8.09], [4.99, 3.9, 5.35], [8.01, 6.88, 6.66], [1.06, 9.69, 8.87], [3.94, 7.47, 0.17], [6.21, 9.48, 2.92], [9.99, 10.99, 10.51], [8.81, 8.63, 9.59], [4.93, 9.46, 5.88], [7.77, 6.97, 3.8], [3.63, 10.58, 3.16], [9.45, 3.08, 3.69], [1.96, 0.82, 0.71], [8.15, 5.19, 0.94]], "Sn": [[6.73, 2.68, 5.29], [4.23, 5.35, 6.71], [0.42, 7.41, 1.93], [6.19, 5.71, 3.85], [0.4, 2.42, 4.29], [8.6, 10.8, 6.17], [5.41, 0.3, 2.55], [5.65, 8.37, 1.08], [1.07, 10.97, 7.27], [8.71, 3.85, 10.53], [5.9, 3.28, 1.21], [7.71, 5.12, 7.41], [3.78, 2.17, 5.51], [3.47, 6.17, 1.68], [3.21, 9.88, 5.01], [4.8, 6.02, 9.8], [8.25, 8.91, 2.95], [8.9, 1.38, 2.64], [2.5, 2.97, 8.85], [8.33, 6.97, 10.73], [1.12, 5.23, 10.12]]}}, "density": {"method": "The volume that VASP's r²SCAN+rVV10 gave after the learned potential's quench.", "known_error": "It was 4% from the measured density (root mean square) in 45 oxide glasses and dense films.", "g_per_cm3": 6.63}, "thermal_conductivity": {"method": "Calculated by the harmonic theory of Allen and Feldman, in r²SCAN+rVV10 without spin, by our plane-wave PAW DFT code. That relaxed the cell's atoms again at its volume, to 0.003 eV/Å, and found its force constants by perturbation theory, at 500 eV and Γ. They were interpolated to 4×4×4 wavevectors, with the long-ranged forces of the Born charges. A mode's diffusivity sums its couplings to the others by the heat flux, and we gave that sum's delta function a Gaussian's standard deviation of 1 meV, which is four spacings of the lower half of the modes. The modes have Bose–Einstein statistics, and the structure is frozen at every temperature. Anharmonicity, the long free paths of sound waves, any electrons' heat and a film's interfaces are left out.", "known_error": "It usually reads low, and it failed its check on films. For about 55 bulk oxide glasses at room temperature, it gave a median 0.8 of the measured value, and 0.65 to 1.1 for eight in ten. About a quarter of those were measured as diffusivities, which we multiplied by our own heat capacities. For 19 oxide and nitride films the median was 0.8 too, but that range was 0.5 to 1.6, and it predicted the changes between one laboratory's films no better than assuming none. In–Zn and In–Ga–Zn oxides read 0.45 to 0.75, and no oxide of Hf or Zr could be checked. Other temperatures are nearly unchecked, and the cold values can be much lower still, as Si₃N₄'s was at 100 K.", "at_300_k_w_per_m_k": 0.764, "along_x_y_and_z_at_300_k_w_per_m_k": [0.766, 0.768, 0.758], "by_temperature_w_per_m_k": {"100 K": 0.431, "150 K": 0.566, "200 K": 0.657, "250 K": 0.72, "300 K": 0.764, "400 K": 0.817, "500 K": 0.846, "600 K": 0.863}}, "dielectric_response": {"method": "Perturbation theory in r²SCAN+rVV10 by our DFT code, on a shifted 2×2×2 mesh, with the ions' part from the harmonic modes at Γ. One soft mode can dominate that part in a cell.", "known_error": "These weren't themselves checked against measurements. In 356 oxide cells both constants were a median 2% above those of a method in VASP, whose static constant erred by about 25% against measured oxides. That one was 1.6 to 1.8 times too high for five of nine films with much La or Zr, and only 0.4 to 0.6 of the four highest measured constants, those of Nb₂O₅, SrTa₂O₆, LaLuO₃ and a bismuth borate.", "electronic_dielectric_constant": 4.33, "static_dielectric_constant": 15.2, "mean_born_charges_e": {"In": 3.32, "O": -2.1, "Sn": 4.06}}, "notes_on_the_results": {"remarks": ["1 of the 6 melts showed Bragg peaks at first, and ended amorphous only when cooled again, faster."]}, "run_times": ["r²SCAN+rVV10 relaxation, perturbation theory with a field and Allen–Feldman sums in our DFT code (103 atoms): 786 s on 16 vCPUs (AMD EPYC)."]}